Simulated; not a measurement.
{"formula": "Co(N2H5)2(SO4)2", "space_group": "P-1", "property": "orbital make-up of the electronic states", "method": {"name": "r²SCAN+U+rVV10 (U = 2.3 eV on Co), with Löwdin's projections of the states", "program": "our DFT code", "known_error": "In our tests on eleven compounds of Cr to Ni, VASP's U, which acts on other orbitals than our DFT code's, gave the d states 1 to 9 points more of the valence edge, in one made the lowest empty state another band's, and moved the d states' centre up by up to 0.4 eV and the anion's p down by up to 0.6 in the five where those were compared, while another choice of orbitals often changes a share by 10 to 60% of itself."}, "notes": ["Our DFT code projects the states on free atoms' orbitals, made orthogonal by Löwdin's method, and our own script averages over energy, so counts and shares are approximate.", "A shell's centre is the mean energy of the middle 80% of its filled states, over all its element's atoms, and its marks are the means around their 10% and 90% points. Its count includes its share of the bonds, so a formally empty shell has one too.", "What a shell has below the lowest energy that is counted, as in the 2s bands of N, O and F, is left out, so its count can be short.", "Energies are from the valence-band top, and states are counted down to −12 eV. A shell may have gaps between its marks, so its centre is a mean and needn't be a level. Weight in a distant band can pull a mark far out, and the centre too.", "The U lowers the filled states of the shell that it acts on and raises the empty ones, so these figures depend on its size.", "The shares of the highest filled and the lowest empty state are means over any states that are degenerate with them. Those within 0.3 eV can differ, since a flatter band nearby can outweigh that state.", "The rest of the states lies in shells that aren't named, such as most elements' outer s, or in no orbital, as between the atoms. Most metals' empty p shells aren't projected on, so their neighbours' counts and shares take in part of that weight.", "The remaining notes are on the crystal's structure and ground state.", "In our tests on oxides, the gap in r²SCAN with a U missed measured ones by 0.5 eV on average, and was about as often too wide as too narrow.", "r²SCAN+U+rVV10 can choose the wrong magnetic order, or give one to a crystal that really has none."], "caution": "The crystal's structure or ground state is in some doubt; see the notes after the results.", "values": {"filled_shells": {"Co 3d": {"electrons_per_atom": 7.2, "centre_eV": -2.31, "lower_mark_eV": -5.0, "upper_mark_eV": -0.3}, "N 2p": {"electrons_per_atom": 3.8, "centre_eV": -6.85, "lower_mark_eV": -9.4, "upper_mark_eV": -2.5}, "H 1s": {"electrons_per_atom": 0.4, "centre_eV": -7.57, "lower_mark_eV": -9.6, "upper_mark_eV": -4.5}, "S 3p": {"electrons_per_atom": 1.2, "centre_eV": -6.59, "lower_mark_eV": -7.6, "upper_mark_eV": -4.0}, "O 2p": {"electrons_per_atom": 4.9, "centre_eV": -3.39, "lower_mark_eV": -7.5, "upper_mark_eV": -1.0}}, "shares_within_0.3_eV_of_the_valence_band_top_percent": {"Co 3d": 42, "O 2p": 35, "N 2p": 18, "H 1s": 1, "the rest": 4}, "shares_within_0.3_eV_of_the_conduction_band_bottom_percent": {"Co 3d": 95, "O 2p": 3, "the rest": 1}, "shares_of_the_highest_filled_state_percent": {"O 2p": 38, "N 2p": 30, "Co 3d": 25, "H 1s": 1, "the rest": 6}, "shares_of_the_lowest_empty_state_percent": {"Co 3d": 95, "O 2p": 3, "the rest": 1}}, "structure": {"cell": {"a": 5.322, "b": 5.729, "c": 7.25, "alpha": 92.91, "beta": 105.5, "gamma": 98.5}, "sites": [["Co", "1a", 0, 0, 0], ["N", "2i", 0.063, 0.8269, 0.2558], ["N", "2i", 0.2599, 0.6747, 0.2834], ["H", "2i", 0.1209, 0.941, 0.378], ["H", "2i", 0.108, 0.2774, 0.7376], ["H", "2i", 0.2126, 0.5471, 0.1701], ["H", "2i", 0.2778, 0.5972, 0.412], ["H", "2i", 0.4373, 0.7809, 0.2882], ["S", "2i", 0.3609, 0.7481, 0.7809], ["O", "2i", 0.1611, 0.7288, 0.8924], ["O", "2i", 0.3045, 0.529, 0.6491], ["O", "2i", 0.34, 0.9552, 0.668], ["O", "2i", 0.3708, 0.2333, 0.0844]], "relaxed_in": "r²SCAN+U+rVV10 (U = 2.3 eV on Co)", "starting_structure": "a calculated one from the Materials Cloud three-dimensional crystals database, as copied in the data set Massive Atomic Diversity"}, "ground_state": {"method": "r²SCAN+U+rVV10", "program": "our DFT code", "energy_above_hull_meV_per_atom": 87, "magnetic_order": "antiferromagnetic"}, "notes_on_the_results": {"notes": ["The remaining notes are on the crystal's structure and ground state.", "One compound that might be among its lowest competing phases, Co₉S₈ (structure by analogy, space group C222, with 34 atoms in its primitive cell), went uncalculated, so the energy above the hull may be too low.", "The electrons with a U may settle in several states, and this is the lowest that a search found in this cell."]}, "run_times": {"this_property": ["Our DFT code, r²SCAN+U+rVV10 single point with density of states (50 atoms, 60 k-points, 480-point k-mesh for the density of states, spin-polarised): 3.9 min on 16 vCPUs (AMD EPYC)."]}}